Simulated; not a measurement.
{"formula": "Zn2SiS4", "space_group": "I-42m", "property": "infrared spectrum", "method": {"name": "r²SCAN, from the harmonic vibrations at Γ and the Born charges", "program": "dft", "known_error": "In our tests of r²SCAN on 200 measured infrared and Raman lines of 41 crystals, half of the frequencies were within 1.6% and nine in ten within 7%, soft ones worst, but no intensity was compared with a measurement."}, "notes": ["By symmetry, the optical modes are 2A1 + 2B1, seen in Raman spectra alone; 3B2 + 5E, seen in both Raman and infrared spectra; and A2, seen in neither.", "Only a few kinds of bond are examined in naming a mode's motion, so it may also stretch others.", "The lines are at their harmonic, transverse frequencies. Stability away from Γ wasn't calculated. Intensities are areas, averaged over directions and for a mole of the formula as it's written. A relative one has the largest as 100, and is null where symmetry forbids the line. Brackets give the direction of the field that is absorbed. Only the main shares of the kinetic energy are given.", "The remaining notes are on the crystal's structure and ground state.", "The gap in r²SCAN is typically 20 to 30% too narrow, by our tests."], "structure": {"cell": {"a": 5.47, "c": 9.676}, "sites": [["Zn", "4d", 0, 0.5, 0.25], ["Si", "2a", 0, 0, 0], ["S", "8i", 0.2352, 0.2352, 0.1146]], "relaxed_in": "r²SCAN", "starting_structure": "a calculated one, made by putting other elements into a structure from the Materials Project or the Crystallography Open Database and relaxing it with the learned potential PET-OMat"}, "values": {"infrared_active_lines": 8, "strongest_line_cm-1": 527, "its_intensity_km_per_mol": 859, "total_intensity_km_per_mol": 2485, "highest_polar_longitudinal_frequency_cm-1": 557, "lines": [{"frequency_cm-1": 102, "symmetry": "B1", "relative_intensity": null, "raman_active": true, "kinetic_energy": "Zn 91%"}, {"frequency_cm-1": 107, "symmetry": "E (⊥ c)", "relative_intensity": 6, "raman_active": true, "kinetic_energy": "S 51%, Zn 48%"}, {"frequency_cm-1": 146, "symmetry": "E (⊥ c)", "relative_intensity": 6, "raman_active": true, "kinetic_energy": "Zn 62%, S 23%, Si 15%"}, {"frequency_cm-1": 224, "symmetry": "B2 (∥ c)", "relative_intensity": 33, "raman_active": true, "kinetic_energy": "S 66%, Zn 33%"}, {"frequency_cm-1": 227, "symmetry": "A1", "relative_intensity": null, "raman_active": true, "kinetic_energy": "S 100%"}, {"frequency_cm-1": 252, "symmetry": "B2 (∥ c)", "relative_intensity": 3, "raman_active": true, "kinetic_energy": "S 50%, Si 29%, Zn 22%"}, {"frequency_cm-1": 256, "symmetry": "E (⊥ c)", "relative_intensity": 17, "raman_active": true, "kinetic_energy": "S 64%, Zn 32%"}, {"frequency_cm-1": 298, "symmetry": "A2", "relative_intensity": null, "raman_active": false, "kinetic_energy": "S 100%"}, {"frequency_cm-1": 329, "symmetry": "E (⊥ c)", "relative_intensity": 51, "raman_active": true, "kinetic_energy": "S 82%"}, {"frequency_cm-1": 352, "symmetry": "B1", "relative_intensity": null, "raman_active": true, "kinetic_energy": "S 91%"}, {"frequency_cm-1": 401, "symmetry": "A1", "relative_intensity": null, "raman_active": true, "kinetic_energy": "S 100%"}, {"frequency_cm-1": 479, "symmetry": "B2 (∥ c)", "relative_intensity": 74, "raman_active": true, "kinetic_energy": "Si 60%, S 40%", "motion": "stretches Si–S"}, {"frequency_cm-1": 527, "symmetry": "E (⊥ c)", "relative_intensity": 100, "raman_active": true, "kinetic_energy": "Si 63%, S 37%", "motion": "stretches Si–S"}]}, "ground_state": {"method": "r²SCAN", "program": "dft", "energy_above_hull_meV_per_atom": 5, "magnetic_order": "none"}, "notes_on_the_results": {"notes": ["The Born charges, as means over directions and each element's atoms, are 2.05 for Zn, 2.86 for Si and −1.74 for S. A line's dipole needn't follow from the mean Born charges, since their principal values run from −2.43 to −0.97 for S."]}, "run_times": {"this_property": ["r²SCAN DFPT Γ-point phonons, permittivity and Born charges with their ground state (7 atoms, 75 k-points, further k-points of its own for the field's response): 72 s on 4 vCPUs (Intel Xeon Platinum 8259CL)."]}}